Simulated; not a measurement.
{"formula": "C17H13BF4N2O3", "space_group": "P-1", "property": "relaxed structure and formation energy", "method": {"name": "r²SCAN+rVV10", "program": "dft", "known_error": "On molecular and organic crystals with hydrogen in our tests, none with a Hubbard U, it put 14 formation energies 0.1 eV per atom below their measured enthalpies, and made volumes 5% too small, on average. Its competing phases and elements may have used any of our builds. Put on one zero, their energies agreed within 0.13 meV per atom in nine of ten, but about one magnetic run in fifty ended in another state."}, "notes": ["The hull is built from a list of measured and predicted phases of these elements, in the same method. Most of those were relaxed by a learned potential and then loosely by DFT, which in a few left the potential's cell as it was.", "The formation energy leaves out zero-point energy, which matters with so much hydrogen.", "The cohesive energy is relative to free atoms, and not to free molecules.", "An organic compound can lie far above the hull and still keep, since its bonds change only over high barriers.", "The groups are judged by their atoms' distances, and leave out bonds to metals.", "A label such as C1 counts that element's sites, in the structure's order.", "The formation energy is relative to graphite, H₂ molecules, α-rhombohedral B, O₂ molecules, N₂ molecules and F₂ molecules.", "Our list of phases has no other structure of this formula, so none was compared."], "caution": "Some of these results are doubtful; see the notes after them.", "structure": {"cell": {"a": 7.75, "b": 7.66, "c": 14.394, "alpha": 92.75, "beta": 104.64, "gamma": 113.75}, "sites": [["C", "2i", 0.0098, 0.1542, 0.1136], ["C", "2i", 0.1441, 0.9295, 0.7549], ["C", "2i", 0.2327, 0.5135, 0.5174], ["C", "2i", 0.237, 0.015, 0.5489], ["C", "2i", 0.2494, 0.5178, 0.6151], ["C", "2i", 0.2786, 0.0619, 0.4641], ["C", "2i", 0.3173, 0.0578, 0.7321], ["C", "2i", 0.3314, 0.0793, 0.9279], ["C", "2i", 0.3327, 0.6496, 0.0282], ["C", "2i", 0.3373, 0.629, 0.3807], ["C", "2i", 0.3576, 0.1032, 0.6444], ["C", "2i", 0.3803, 0.6491, 0.4836], ["C", "2i", 0.4176, 0.6594, 0.6843], ["C", "2i", 0.434, 0.2082, 0.346], ["C", "2i", 0.4458, 0.2077, 0.4456], ["C", "2i", 0.4513, 0.7386, 0.3288], ["C", "2i", 0.4805, 0.1866, 0.8059], ["H", "2i", 0.0324, 0.7881, 0.9513], ["H", "2i", 0.0716, 0.0556, 0.097], ["H", "2i", 0.1151, 0.2709, 0.1726], ["H", "2i", 0.0958, 0.8967, 0.5433], ["H", "2i", 0.1041, 0.4051, 0.4628], ["H", "2i", 0.1335, 0.4127, 0.6391], ["H", "2i", 0.1647, 0.9736, 0.3981], ["H", "2i", 0.2008, 0.6238, 0.0495], ["H", "2i", 0.1973, 0.5126, 0.3378], ["H", "2i", 0.3027, 0.0995, 0.2931], ["H", "2i", 0.3207, 0.6952, 0.9576], ["H", "2i", 0.3571, 0.519, 0.0254], ["H", "2i", 0.43, 0.6626, 0.7611], ["B", "2i", 0.0789, 0.3578, 0.8176], ["O", "2i", 0.0085, 0.1836, 0.306], ["O", "2i", 0.3383, 0.0933, 0.0131], ["O", "2i", 0.3795, 0.6913, 0.2276], ["N", "2i", 0.1645, 0.9515, 0.8548], ["N", "2i", 0.4984, 0.1957, 0.8997], ["F", "2i", 0.0135, 0.2952, 0.897], ["F", "2i", 0.0344, 0.7879, 0.2653], ["F", "2i", 0.0608, 0.5276, 0.7988], ["F", "2i", 0.2781, 0.3931, 0.8366]], "relaxed_in": "r²SCAN+rVV10", "before_relaxation": {"source": "a measured one from the Crystallography Open Database", "space_group": "P-1", "cell": {"a": 7.862, "b": 7.873, "c": 14.511, "alpha": 93.47, "beta": 103.69, "gamma": 114.54}, "sites": [["C", "2i", 0.0095, 0.1623, 0.1126], ["C", "2i", 0.1432, 0.9273, 0.7573], ["C", "2i", 0.2362, 0.5169, 0.5118], ["C", "2i", 0.2375, 0.0142, 0.552], ["C", "2i", 0.2518, 0.5196, 0.6082], ["C", "2i", 0.2795, 0.0615, 0.4691], ["C", "2i", 0.3148, 0.055, 0.7339], ["C", "2i", 0.3269, 0.0748, 0.9289], ["C", "2i", 0.3382, 0.6559, 0.0273], ["C", "2i", 0.343, 0.6328, 0.3766], ["C", "2i", 0.3549, 0.0999, 0.6478], ["C", "2i", 0.3833, 0.6506, 0.4787], ["C", "2i", 0.4173, 0.6598, 0.6772], ["C", "2i", 0.4356, 0.2091, 0.3525], ["C", "2i", 0.4456, 0.2075, 0.4506], ["C", "2i", 0.4563, 0.7408, 0.3264], ["C", "2i", 0.474, 0.1837, 0.8074], ["H", "2i", 0.0353, 0.7999, 0.9528], ["H", "2i", 0.0687, 0.1021, 0.1162], ["H", "2i", 0.0867, 0.2761, 0.1542], ["H", "2i", 0.1192, 0.9045, 0.5505], ["H", "2i", 0.1289, 0.4136, 0.4616], ["H", "2i", 0.1344, 0.4184, 0.6298], ["H", "2i", 0.1891, 0.9761, 0.4089], ["H", "2i", 0.2145, 0.6335, 0.0464], ["H", "2i", 0.2213, 0.5162, 0.3391], ["H", "2i", 0.3219, 0.1077, 0.3046], ["H", "2i", 0.3445, 0.6945, 0.9664], ["H", "2i", 0.3615, 0.5665, 0.0294], ["H", "2i", 0.4398, 0.668, 0.7482], ["B", "2i", 0.0791, 0.3521, 0.8136], ["O", "2i", 0.0072, 0.1866, 0.3029], ["O", "2i", 0.3347, 0.0861, 0.013], ["O", "2i", 0.3864, 0.6945, 0.225], ["N", "2i", 0.1628, 0.9463, 0.856], ["N", "2i", 0.4911, 0.1924, 0.9003], ["F", "2i", 0.0128, 0.291, 0.8908], ["F", "2i", 0.0304, 0.7885, 0.2685], ["F", "2i", 0.0633, 0.5162, 0.7963], ["F", "2i", 0.2744, 0.3883, 0.8327]]}}, "values": {"formation_energy_eV_per_atom": -0.547, "energy_above_hull_meV_per_atom": 220, "cohesive_energy_eV_per_atom": 5.28, "band_gap_eV": 1.96, "gap_is_direct": false, "least_direct_gap_eV": 1.98, "density_g_per_cm3": 1.69, "volume_Å3_per_atom": 9.32, "magnetic_order": "none", "covalent_groups_of_non_metals_per_formula_unit": {"C17H13N2O3": 1, "BF4": 1}, "dimensions_of_bonding": 0, "is_polar": false, "nearest_neighbours_Å": {"C–H": 1.08, "C–O": 1.21, "C–N": 1.32, "C–C": 1.36, "B–F": 1.39}, "neighbours": {"C1 and C9": "3 H at 1.08 to 1.09 Å and 1 N at 1.46 to 1.47 Å", "C2 and C17": "1 O at 1.22 to 1.33 Å, 1 N at 1.32 to 1.40 Å and 1 C at 1.38 to 1.44 Å", "C3, C4, C5, C6, C10, C13 and C14": "1 H at 1.08 to 1.09 Å and 2 C at 1.36 to 1.43 Å (C–C–C 120 to 132°)", "C7, C11, C12 and C15": "3 C at 1.38 to 1.44 Å", "C8": "1 O at 1.21 Å and 2 N at 1.39 and 1.42 Å", "C16": "2 C at 1.36 and 1.43 Å and 1 O at 1.39 Å", "H1, H2, H3, H4, H5, H6, H7, H8, H9, H10, H11, H12 and H13": "1 C at 1.08 to 1.09 Å", "B": "4 F (2 at 1.39 and 2 at 1.41 Å)", "O1 and O2": "1 C at 1.21 to 1.22 Å", "O3": "2 C at 1.33 and 1.39 Å (106° apart)", "N1 and N2": "3 C at 1.32 to 1.47 Å", "F1, F2, F3 and F4": "1 B at 1.39 to 1.41 Å"}, "lowest_mixture_of_other_formulas": [{"formula": "C", "share_of_atoms": 0.425}, {"formula": "NH4F", "space_group": "P-43m", "share_of_atoms": 0.2, "formation_energy_eV_per_atom": -0.962, "structure_is_from": "our own calculations"}, {"formula": "NH4BF4", "space_group": "Pnma", "share_of_atoms": 0.167, "formation_energy_eV_per_atom": -1.911, "structure_is_from": "the Materials Project"}, {"formula": "H2O", "space_group": "R-3", "share_of_atoms": 0.15, "formation_energy_eV_per_atom": -1.067, "structure_is_from": "the Materials Project"}, {"formula": "H3BO3", "space_group": "P-1", "share_of_atoms": 0.058, "formation_energy_eV_per_atom": -1.633, "structure_is_from": "the Materials Project"}], "energy_above_that_mixture_meV_per_atom": 220}, "measured": ["The calculation began from the structure of COD 4022578 (Journal of Organic Chemistry, 2003, doi:10.1021/jo035274u)."], "notes_on_the_results": {"notes": ["DFT reaches this structure both by itself and after a learned potential has taken the relaxation's first steps. No distortion of lower symmetry was looked for, except any that an order of spins or orbitals brings, so the crystal may be unstable against one.", "The strongest bonds, judged by their lengths, form separate C₁₇H₁₃O₃N₂ and BF₄ groups, and the shortest contact between those is H–F at 2.07 Å. Between atoms other than H it is C–F at 2.73 Å.", "The NH₄F in the mixture lies 11 meV per atom below a measured form, which is in space group P6_3mc (COD 2107259).", "No moments survive from a start with parallel spins.", "The band gap is indirect, from the zone-boundary point k = (0.5, −0.5, 0) to the zone-boundary point k = (−0.5, 0.5, 0.5). At their nearest, the two edges' k-points lie 0.23 Å⁻¹ apart. The least direct gap lies at the zone-boundary point k = (0.5, −0.5, 0). Here k is in the reciprocal axes of the conventional cell.", "In our tests on crystals of molecules, so narrow a gap in r²SCAN+rVV10 was typically 25 to 40% narrower than HSE06's, which may itself be too narrow."]}, "run_times": {"relaxation_and_ground_state": ["The learned potential PET-MAD, first guess at the structure, which DFT may not use (80 atoms): 62 s on 4 vCPUs (AMD EPYC).", "r²SCAN+rVV10 single point, 2 runs (80 atoms, 18 k-points, spin-polarised): 14 to 20 s each on 16 vCPUs.", "r²SCAN+rVV10 relaxation, 3 runs (80 atoms): from 22 s (75 k-points, 2 steps) to 93 s (18 k-points, 17 steps) on 16 vCPUs, summing to 2.5 min.", "r²SCAN+rVV10 single point with band energies, 2 runs (80 atoms, 18 k-points): 24 s (bands at 29 k-points) and 36 s (bands at 96 k-points) on 16 vCPUs.", "Together these used 70 vCPU-minutes."]}}